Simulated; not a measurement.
{"formula": "FePt4Zn3", "space_group": "Pmma", "property": "relaxed structure and formation energy", "method": {"name": "r²SCAN", "program": "our DFT code", "known_error": "On magnetic metals in our tests, it missed measured formation enthalpies by 0.08 eV per atom and volumes by 2% on average. Its competing phases and elements may have used any of our builds. Put on one zero, their energies agreed within 0.13 meV per atom in nine of ten, but about one magnetic run in fifty ended in another state."}, "notes": ["A learned potential took the relaxation's first steps, and DFT finished it. No distortion of lower symmetry was looked for, except any that an order of spins or orbitals brings, so the crystal may be unstable against one.", "The values with spin–orbit coupling rest on a further run, with no atom moved and the spins started along c. All the others leave it out. In our tests on six compounds, our DFT code and VASP differed by 0.01 eV per atom on average in the coupling's effect on the formation energy.", "The hull is built from a list of measured and predicted phases of these elements, in the same method. Most of those were relaxed by a learned potential and then loosely by DFT, which in a few left the potential's cell as it was.", "In our tests the cohesive energies of 22 transition metals missed by 0.4 eV per atom on average, and a compound carries its elements' errors in proportion.", "The states at the Fermi level are averaged over about 0.1 eV.", "A label such as Pt1 counts that element's sites, in the structure's order.", "The formation energy is relative to ferromagnetic bcc Fe, fcc Pt and hcp Zn.", "Our list of phases has no other structure of this formula, so none was compared.", "r²SCAN puts the magnetic metals Cr, Fe and Co too low in energy beside many of their compounds, so one that has been made can seem unstable, most of all where that element is among its competing phases. In our tests, the formation energies of CoSb, Co₂P, Zr₂Co, HfCo₂, FeGe, FeSi and Cr₃Si lay about 0.1 to 0.2 eV per atom above measured ones, but those of Pt's alloys with Cr or Fe (CrPt₃, FePt, FePt₃ and Fe₃Pt) lay about as far below.", "r²SCAN can give a metal moments that are too large, or that the real one lacks, and can choose the wrong order."], "values": {"formation_energy_eV_per_atom": -0.529, "energy_above_hull_meV_per_atom": 31, "cohesive_energy_eV_per_atom": 4.5, "band_gap_eV": 0.0, "states_at_fermi_level_per_eV_per_atom": 0.32, "unenhanced_sommerfeld_coefficient_mJ_per_K2_per_mol_of_atoms": 0.75, "density_g_per_cm3": 15.13, "volume_Å3_per_atom": 14.16, "magnetic_order": "ferromagnetic", "kind_of_order_is_decided_in_this_method": true, "net_moment_μB_per_formula_unit": 3.76, "formation_energy_with_spin_orbit_eV_per_atom": -0.5, "band_gap_with_spin_orbit_eV": 0.0, "states_at_fermi_level_with_spin_orbit_per_eV_per_atom": 0.32, "dimensions_of_bonding": 3, "is_polar": false, "nearest_neighbours_Å": {"Pt–Zn": 2.65, "Fe–Pt": 2.66}, "neighbours": {"Fe": "8 Pt at 2.66 Å and 4 Zn (2 at 2.82 and 2 at 2.90 Å) [cuboctahedron]", "Pt1": "2 Fe at 2.66 Å, 6 Zn (4 at 2.66 and 2 at 2.67 Å) and 4 Pt (1 at 2.81, 1 at 2.83 and 2 at 2.90 Å) [cuboctahedron]", "Pt2": "6 Zn (1 at 2.65, 1 at 2.66 and 4 at 2.67 Å), 2 Fe at 2.66 Å and 4 Pt (1 at 2.81, 1 at 2.83 and 2 at 2.90 Å) [anticuboctahedron]", "Zn1": "8 Pt (4 at 2.66 and 4 at 2.67 Å), 2 Fe at 2.82 Å and 2 Zn at 2.90 Å [cuboctahedron]", "Zn2": "8 Pt (2 at 2.65, 4 at 2.66 and 2 at 2.67 Å), 2 Zn at 2.82 Å and 2 Fe at 2.90 Å [anticuboctahedron]", "Zn3": "8 Pt (2 at 2.66 and 6 at 2.67 Å) and 4 Zn (2 at 2.82 and 2 at 2.90 Å) [anticuboctahedron]"}, "lowest_mixture_of_other_formulas": [{"formula": "PtZn", "space_group": "P4/mmm", "share_of_atoms": 0.75, "formation_energy_eV_per_atom": -0.632, "structure_is_from": "the Materials Project"}, {"formula": "FePt", "space_group": "P4/mmm", "share_of_atoms": 0.25, "formation_energy_eV_per_atom": -0.341, "structure_is_from": "the Materials Project"}], "energy_above_that_mixture_meV_per_atom": 31}, "structure": {"cell": {"a": 8.896, "b": 5.64, "c": 4.516}, "sites": [["Fe", "2a", 0, 0, 0], ["Pt", "4h", 0, 0.2492, 0.5], ["Pt", "4k", 0.25, 0.2493, 0.0879], ["Zn", "2b", 0, 0.5, 0], ["Zn", "2e", 0.25, 0, 0.5895], ["Zn", "2f", 0.25, 0.5, 0.5872]], "relaxed_in": "r²SCAN", "before_relaxation": {"source": "a calculated one from the Alexandria database", "space_group": "Pmma", "cell": {"a": 8.958, "b": 5.671, "c": 4.583}, "sites": [["Fe", "2a", 0, 0, 0], ["Pt", "4h", 0, 0.2488, 0.5], ["Pt", "4k", 0.25, 0.2484, 0.0988], ["Zn", "2b", 0, 0.5, 0], ["Zn", "2e", 0.25, 0, 0.6024], ["Zn", "2f", 0.25, 0.5, 0.5976]]}}, "run_times": {"relaxation_and_ground_state": ["The learned potential PET-OMat, first guess at the structure, which DFT may not use (16 atoms): 15 s on 4 vCPUs (Intel Xeon).", "Our DFT code, r²SCAN single point, 2 runs (16 atoms): 22 s (48 k-points, spin-polarised) and 27 s (180 k-points, light settings) on 4 vCPUs.", "Our DFT code, r²SCAN single point, 19 runs (spin-polarised): from 13 s (16 atoms, 224 k-points, light settings) to 84 s (32 atoms, 112 k-points, light settings) on 16 vCPUs, summing to 10 min.", "Our DFT code, r²SCAN relaxation, 3 runs (spin-polarised): from 21 s (32 atoms, 96 k-points, 4 steps) to 76 s (32 atoms, 192 k-points, 4 steps) on 16 vCPUs, summing to 2.4 min.", "Our DFT code, r²SCAN single point with band energies (16 atoms, 384 k-points, bands at 205 k-points, spin-polarised): 59 s on 16 vCPUs (AMD EPYC).", "Our DFT code, r²SCAN single point with density of states (16 atoms, 108 k-points, 864-point k-mesh for the density of states, spin-polarised): 27 s on 16 vCPUs (AMD EPYC).", "Our DFT code, r²SCAN+SOC single point with density of states (16 atoms, 108 k-points, 864-point k-mesh for the density of states): 1.7 min on 16 vCPUs (AMD EPYC).", "Together these used 4.3 vCPU-hours."]}}